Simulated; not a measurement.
{"property": "XPS core-level shifts at a defect", "host": "β-Ga₂O₃", "formula": "Ga2O3", "space_group": "C2/m", "defect": "Ag on a site of Ga", "symbol": "Ag_Ga(-2)", "charge": -2, "series": ["Core-level shifts of the host's atoms around a guest on a site of Ga in β-Ga₂O₃"], "method": "Every value is calculated by DFT, and not measured, in the plane-wave PAW program VASP 6.6.1. The cell has 170 sites, on a lattice from r²SCAN in our DFT code, with one mean-value k-point, a cutoff of 410 eV, a finer grid for the density than usual and the PAW files Ag, Ga_d_GW and O. The start is the lowest state of this charge in an earlier search of many sites, shapes and spins, in r²SCAN and HSE06. Its relaxation is in the meta-GGA r²SCAN, as a closed shell. That state's bonds, charges and core levels are used to choose at most three atoms, within 5.5 Å of the defect. On that structure, r²SCAN, the screened hybrid HSE06 and the GGA PBEsol give each one's binding energy as the difference of two total energies (ΔSCF), without and with a whole core hole. Its electron leaves the cell, the valence electrons relax, and the atoms and the other core electrons are held. The hole has no spin, and there is no spin–orbit coupling. Such an energy holds a constant of the PAW file, so only its shift is given, from a reference in the same supercell. Our own code aligns each cell with the perfect one by its far atoms' core levels, and takes out the potential of a charged defect's images, as Kumagai and Oba's point charges (Phys. Rev. B 89, 195205) in the crystal's calculated static permittivity. Bader charges are from critic2, with the smooth valence density summed in the whole density's basins, so they can differ from all-electron ones. The warm-ups start from neutral atoms' density, which in a charged cell draws a harmless warning from VASP's mixer (BRMIX).", "definitions": "A positive shift is to a higher binding energy. It's that between two peaks of one sample, with one Fermi level, in the limit of few defects. A defect that moves the Fermi level also moves all the peaks together, which isn't counted. A charged defect's own potential is counted, with no screening by free carriers or by a nearby defect of the other sign. The initial-state part is from the Kohn–Sham core level in the ground state, and the screening part is the rest, which is negative where the electrons screen the hole better than at the reference. The final state is the one that an SCF with a closed shell reached, and there are no satellites, widths or intensities. Few atoms lie beside a dilute defect, so a shift doesn't show that its peak could be seen. A small v is a vacancy.", "lab_check": "This method missed its lab check, whose mark was a mean miss of 25%. On 36 shifts of a host's atom with one or two known bonds changed, r²SCAN's mean miss was 0.63 eV, or 56% of the measured shifts' mean size (59% in HSE06 and 52% in PBEsol). Of the 34 that were measured at 0.3 eV or more, it gave 33 the right sign and 1 almost no shift, but it gave the smaller shift of Si–H in silicon the wrong sign. All are lines of O, C, Si, Ge or As, so no metal's line was checked, and none was measured at a lone defect in a bulk crystal. They are of the same bond at a surface, at an interface or in a film, where its strain, screening and charge differ. Our shift was too large in 13 of the 14 where our defect was charged (mostly O–H), and too small in 15 of the 22 where it was neutral. On 6 shifts between two forms of a guest, mostly in heavily doped or implanted samples, r²SCAN's mean miss was 2.55 eV (89%), with every sign right. Most of that miss is from two shifts in SiO₂ between forms of opposite charge, which it made about 2.5 times too large.", "known_error": "In our tests in r²SCAN, a cell about twice as large moved 35 shifts at 16 charged defects by a mean 0.02 eV (1.5% of their mean size) and at most 0.08, and 12 shifts at 6 neutral ones by a mean 0.04 eV (6%) and at most 0.15, at a deep defect in silicon. A cutoff of 600 eV with harder PAW files for the light elements moved 20 shifts by a mean 0.01 eV (0.7%). Like atoms' core levels in the perfect cells differ by up to 0.04 eV, and mostly by under 0.01, so a shift of under 0.1 eV means little. Searching 47 defects again, with three times the random moves, found a state that was over 0.1 eV lower at 5 of their 154 stable charges (3%), all in oxides.", "notes": ["Ag's own line isn't given, as this defect is the reference for Ag's other forms in this crystal."], "lines": [{"line": "O 1s", "atom": "O2", "which": "the O whose bonds the defect changes most, or one of several such, which is on or near a site of its own, 2.2 Å from the nearest part of the defect", "neighbours_in_r²SCAN": "2 Ga at 1.78 Å and 1 Ag at 2.21 Å", "Bader_charge_in_r²SCAN_e": -1.27, "against": "the line of O on the same kind of site in the perfect crystal", "shift_eV": {"r²SCAN": -1.62, "HSE06": -1.64, "PBEsol": -1.53}, "shift_from_the_mean_line_of_all_its_sites_eV": {"r²SCAN": -1.49, "HSE06": -1.51, "PBEsol": -1.42}, "agreement_between_methods": "The three methods agree on the sign. They span 0.11 eV, or 7% of their mean size.", "parts_in_r²SCAN_eV": {"initial_state": -1.54, "screening": -0.08}, "alignment_and_images_included_in_r²SCAN_eV": -0.54, "reference_sites_in_r²SCAN": [{"share": 0.33, "neighbours": "4 Ga at 1.87 to 2.08 Å", "Bader_charge_e": -1.31, "shift_from_the_mean_eV": 0.1}, {"is_this_atom's": true, "share": 0.33, "neighbours": "3 Ga at 1.84 to 1.94 Å", "Bader_charge_e": -1.3, "shift_from_the_mean_eV": 0.12}, {"share": 0.33, "neighbours": "3 Ga at 1.84 to 1.94 Å", "Bader_charge_e": -1.3, "shift_from_the_mean_eV": -0.22}]}, {"line": "Ga 2p", "atom": "Ga12", "which": "of the Ga at and around the defect, the one with the largest initial-state shift, which is on or near a site of its own, 3.1 Å from the nearest part of the defect", "neighbours_in_r²SCAN": "6 O at 1.87 to 2.10 Å", "Bader_charge_in_r²SCAN_e": 2.0, "against": "the line of Ga on the same kind of site in the perfect crystal", "shift_eV": {"r²SCAN": -0.93, "HSE06": -0.96, "PBEsol": -0.9}, "shift_from_the_mean_line_of_all_its_sites_eV": {"r²SCAN": -0.98, "HSE06": -1.0, "PBEsol": -0.97}, "agreement_between_methods": "The three methods agree on the sign. They span 0.06 eV, or 6% of their mean size.", "parts_in_r²SCAN_eV": {"initial_state": -0.91, "screening": -0.02}, "alignment_and_images_included_in_r²SCAN_eV": -0.53, "reference_sites_in_r²SCAN": [{"share": 0.5, "neighbours": "4 O at 1.84 to 1.87 Å", "Bader_charge_e": 1.91, "shift_from_the_mean_eV": 0.04}, {"is_this_atom's": true, "share": 0.5, "neighbours": "6 O at 1.94 to 2.08 Å", "Bader_charge_e": 2.0, "shift_from_the_mean_eV": -0.04}]}], "structure_in_r²SCAN": {"shape": "One Ag lies 0.37 Å from a 6-fold site of Ga, with 6 O at 2.21 to 2.54 Å. The site of Ga that holds Ag is of kind 2 of 2, which has 6 O at 1.94 to 2.07 Å in the perfect crystal.", "largest_force_eV_per_Å": 0.02, "triplet_above_the_closed_shell_at_this_structure_and_k_point_eV": 2.13, "nearest_and_most_shifted_atoms": {"columns": "atom, x, y and z (Å from the defect's middle), Bader charge (e), and initial-state shift (eV; Ga 2p and O 1s) from its own site in the perfect crystal, or for one of the defect's own atoms from its reference", "rows": ["Ag1 0.000 0.000 0.000 +0.62 –", "O2 -2.208 0.000 0.044 -1.27 -1.54", "O3 0.605 -1.946 -0.974 -1.26 -1.40", "O4 0.603 1.945 -0.980 -1.27 -1.40", "O5 2.040 -0.002 1.234 -1.29 -1.30", "O6 -0.181 1.744 1.839 -1.29 -1.29", "O7 -0.181 -1.745 1.844 -1.29 -1.29", "Ga8 -0.147 -1.554 -2.561 +1.88 -0.70", "Ga9 -0.151 1.562 -2.567 +1.89 -0.70", "O10 -1.139 0.003 -2.804 -1.29 -0.33", "Ga11 -0.040 3.063 0.376 +2.00 -0.91", "Ga12 -0.046 -3.062 0.384 +2.00 -0.91", "Ga13 3.142 -0.002 -0.224 +1.90 -0.69", "Ga14 1.647 1.511 2.447 +2.00 -0.85", "Ga15 1.651 -1.508 2.453 +2.00 -0.85", "O16 2.722 0.003 -2.023 -1.30 -0.53"]}, "primitive_cell_Å": ["0.0000 3.0398 0.0000", "-1.3888 0.0000 5.6410", "6.1283 -1.5199 0.0022"], "supercell_matrix": [[-2, -2, -1], [-4, 1, 0], [1, -1, -2]], "nearest_image_Å": 12.6}, "run_times": ["r²SCAN relaxation in VASP, with core levels and a triplet's single point (170 atoms): 2,129 s on 16 vCPUs (Intel Xeon).", "r²SCAN relaxation of the perfect cell in VASP, with core levels (170 atoms): 1,010 s on 16 vCPUs (AMD EPYC).", "r²SCAN single point in VASP, and its Bader charges in critic2, 2 runs (170 atoms): 547 to 614 s each on 16 vCPUs (AMD EPYC, Intel Xeon).", "r²SCAN single points without a core hole and with each, in VASP, from a semilocal warm-up, 3 runs (170 atoms): 1,237 to 2,180 s each on 16 vCPUs (AMD EPYC, Intel Xeon).", "HSE06 single point without a core hole, in VASP, from a semilocal warm-up, 2 runs (170 atoms): 2,408 to 3,141 s each on 16 vCPUs (AMD EPYC).", "HSE06 single point with a core hole, in VASP, from a semilocal warm-up, 7 runs (170 atoms): 2,048 to 2,712 s each on 16 vCPUs (AMD EPYC, Intel Xeon).", "PBEsol single points without a core hole and with each, in VASP, from a semilocal warm-up, 3 runs (170 atoms): 573 to 742 s each on 16 vCPUs (AMD EPYC).", "PBEsol single point without a core hole, in VASP, from a semilocal warm-up (170 atoms): 371 s on 16 vCPUs (AMD EPYC)."]}